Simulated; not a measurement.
{"formula": "ZrB2", "space_group": "P6/mmm", "property": "plasma frequency and Fermi velocity", "method": {"name": "r²SCAN", "program": "The DFT code and BoltzTraP2 26.3.1", "known_error": "In our tests on 28 metals, its plasma frequencies missed the measured ones by 13% in the median and were mostly too high, most of all in the magnets Fe and FeSn, at 1.7 and 2.6 times the measured."}, "notes": ["BoltzTraP2 interpolated the bands from 1190 irreducible k-points. The sums over the Fermi surface are at 300 K, without spin–orbit coupling. The plasma frequency is Drude's, unscreened. All electrons are taken to have one mean free path λ, which isn't calculated. Correlations that make electrons heavier are left out."], "values": {"plasma_frequency_eV": 4.56, "rms_fermi_velocity_1e5_m_per_s": 9.55, "resistivity_times_mean_free_path_1e-16_ohm_m2": 23.1, "lowest_plasma_frequency_eV": 4.44, "highest_plasma_frequency_eV": 4.61, "resistivity_times_mean_free_path_along_best_axis_1e-16_ohm_m2": 22.5, "resistivity_times_mean_free_path_along_worst_axis_1e-16_ohm_m2": 24.2}, "structure": {"cell": {"a": 3.168, "c": 3.551}, "sites": [["Zr", "1a", 0, 0, 0], ["B", "2d", "1/3", "2/3", 0.5]], "relaxed_in": "r²SCAN", "starting_structure": "a measured one from the Crystallography Open Database"}, "ground_state": {"method": "r²SCAN", "program": "dft", "energy_above_hull_meV_per_atom": 0, "magnetic_order": "none"}, "notes_on_the_results": {"notes": ["The plasma frequency is 4.61 eV in the ab plane and 4.44 along c, with a root mean square of 4.56.", "The resistivity times λ is 22.5 × 10⁻¹⁶ Ω m² in the ab plane and 24.2 along c, with a harmonic mean of 23.1."]}, "run_times": {"this_property": ["r²SCAN single point with band energies, 5 runs (3 atoms, 1,584 k-points): from 2 s (bands at 189 k-points) to 6 s (bands at 480 k-points) on 4 vCPUs, summing to 18 s.", "BoltzTraP2, band interpolation and Boltzmann transport, 3 runs (3 atoms, 2 bands): from 5 s (189 irreducible k-points) to 12 s (1,190 irreducible k-points) on 4 vCPUs (Intel Xeon), summing to 23 s.", "Together these used 2.7 vCPU-minutes."]}}